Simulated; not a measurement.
{"formula": "K2Zn(H2P2O7)2·2H2O", "space_group": "P-1", "property": "point defect", "of": {"defect": "Ba on K's site"}, "method": {"name": "HSE06 supercell at one k-point, with the atoms held where r²SCAN left them after a search in PBEsol, and corrected for its size", "program": "VASP 6.6.1, with our DFT code for the band gap and the permittivities, and pydefect 0.10.1 for the correction"}, "notes": ["Charges from +1 to −1 were calculated, in a supercell of 93 atoms whose images lie 9.6 Å apart. There, at one mean-value k-point, away from Γ, VASP relaxed twelve defect structures with PBEsol, and then, with r²SCAN, the best at each charge that the defect held. A relaxation stops, often at its first step in the second functional, once it is predicted to gain under 4 meV more in the first or 8 meV in the second, and that gain is counted. One that runs out of steps may have up to 50 meV left. The size correction (after Kumagai and Oba) uses a static permittivity of 5.1 to 6.6 by axis.", "This Ba has its usual valence at a charge of +1, so at −1 the last electrons may be trapped on the host's atoms beside it. Only the nearest neighbours are listed, so longer bonds may be left out.", "The remaining notes are on the crystal's structure and ground state.", "The gap in r²SCAN is typically 20 to 30% too narrow, by our tests."], "caution": "Some of these results are doubtful; see the notes after them.", "structure": {"cell": {"a": 6.835, "b": 7.364, "c": 7.549, "alpha": 80.39, "beta": 72.46, "gamma": 82.96}, "sites": [["K", "2i", 0.3898, 0.7611, 0.2008], ["Zn", "1a", 0, 0, 0], ["H", "2i", 0.113, 0.3133, 0.7837], ["H", "2i", 0.1278, 0.1747, 0.642], ["H", "2i", 0.2508, 0.4529, 0.0315], ["H", "2i", 0.4477, 0.2259, 0.4266], ["P", "2i", 0.179, 0.2232, 0.2539], ["P", "2i", 0.2502, 0.6873, 0.7409], ["O", "2i", 0.0487, 0.2084, 0.7657], ["O", "2i", 0.0626, 0.7345, 0.6484], ["O", "2i", 0.2079, 0.1046, 0.1027], ["O", "2i", 0.2432, 0.8242, 0.8697], ["O", "2i", 0.2417, 0.488, 0.8317], ["O", "2i", 0.2661, 0.1433, 0.413], ["O", "2i", 0.2671, 0.4153, 0.1639], ["O", "2i", 0.4343, 0.7099, 0.5591]], "relaxed_in": "r²SCAN", "starting_structure": "a measured one from the Crystallography Open Database"}, "values": {"host_band_gap_eV": 7.13, "stable_charges": null, "transition_levels": [{"charges": "+1/-1", "above_valence_band_eV": null, "below_conduction_band_eV": null}]}, "ground_state": {"method": "r²SCAN", "program": "our DFT code", "energy_above_hull_meV_per_atom": 0, "magnetic_order": "none"}, "notes_on_the_results": {"notes": ["VASP then ran HSE06 on three of the defect's structures and on the perfect cell, with the atoms held. Those are the states that were stable in r²SCAN or might become so, and the hybrid hasn't tested any other charge. The valence-band top is the perfect cell's highest level, moved by r²SCAN's step from its k-point to the true top, and the gap of 7.1 eV is HSE06's by our DFT code.", "As the Fermi level rises through the gap, the defect's charge seems to go from +1 to −1. (+1/−1) isn't settled: at a charge of 0, the study in r²SCAN, with self-interaction taken out, traps its electron, and the hybrid binds it less than that study does, and by under 0.6 eV if at all, on a structure from that study. Whatever that state's energy, the charges +1 and −1 cross 6.10 eV above the valence-band top and 1.04 eV below the conduction-band bottom, so the donor level is at least that deep. The charge of −1 may not be stable at all, since the state at a charge of 0 may lie lower.", "Counting from the valence-band top, the study from r²SCAN's energies, in the same gap, has (+1/0) at 5.61 eV; (0/−1) unsettled at 6.45 eV. That study's energy at a charge of 0 isn't plain r²SCAN's, whose self-interaction tends to spread a carrier. The trapped electron's energy is taken from its orbital, as calculated in the same structure without that carrier. Not all of that study's levels are settled.", "At a charge of +1, it has 9 O at 2.73 to 3.41 Å and 3 H at 3.08 to 3.39 Å, where K had 9 O at 2.77 to 3.36 Å and 3 H at 2.99 to 3.34 Å. At a charge of −1, it has 7 O at 2.66 to 2.92 Å and 2 H at 3.18 to 3.25 Å, where K had 9 O at 2.77 to 3.36 Å and 4 H at 2.99 to 3.38 Å (of which 2 H are now 3.26 to 3.56 Å away and 3 O are now 3.58 to 3.90 Å away), and lies 0.5 Å off the site, and one O atom has moved 2.3 Å towards the defect's site.", "With self-interaction taken out, the study in r²SCAN traps an electron 1.52 eV from the conduction-band bottom, at a charge of 0. Methods can differ by half an eV or more on such a carrier, even on one structure.", "These further numbers aren't settled. A state at a charge of 0 isn't counted, since a carrier is bound less than in r²SCAN with its self-interaction taken out. If it is counted, then by HSE06's own states, at +1, 0 and −1, the metastable (+1/0) lies 0.32 eV below the conduction-band bottom.", "HSE06 often makes so wide a gap too narrow, by a few tenths of an eV or, in the widest, by over 2 eV, so levels may lie further from one edge or both than is given, and one just inside the true gap may be missed."], "on_the_method": {"known_error": "Twenty donors' levels were 0.13 eV from measured ones on average, but the eight deeper than 0.1 eV were 0.3 off and the worst 1.2."}}, "run_times": {"this_property": ["Our DFT code, r²SCAN single point (31 atoms, 36 k-points): 9 s on 16 vCPUs (AMD EPYC).", "Our DFT code, HSE06 single point with band energies (31 atoms, 3×3×3 k-mesh, bands at 1 k-point): 2.9 min on 16 vCPUs (AMD EPYC).", "Our DFT code, r²SCAN single point with band energies (31 atoms, 60 k-points, bands at 4 k-points): 11 s on 16 vCPUs (AMD EPYC).", "Our DFT code, r²SCAN DFPT Γ-point phonons, permittivity and Born charges with their ground state (31 atoms, 36 k-points, further k-points of its own for the field's response): 97 s on 16 vCPUs (AMD EPYC).", "pydefect, finite-size charge corrections, 23 runs: 2 to 4 s each on 4 vCPUs, summing to 65 s.", "Its runs, timed or not, include those on the perfect crystal, and the semilocal search for the defect's structures."]}}